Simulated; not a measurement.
{"material": "amorphous Hf₇₄Sr₂₆ oxide", "family": "amorphous high-κ oxides", "design": {"base": "Hf", "second": "Sr", "second_percent": 26, "third": null, "third_percent": 0, "fourth": null, "fourth_percent": 0, "nitrogen": 0}, "nominal_atomic_percent": {"Hf": 27.01, "O": 63.5, "Sr": 9.49}, "method": "The learned potential PET-MAD-S 1.6 cooled 6 melts of about 100 atoms (starting temperature 4300 to 4500 K) at 94 to 99 K/ps, with its pressure corrected to DFT's, to 45% of their starting temperature, and then to 300 K in a few ps. r²SCAN+rVV10 then relaxed each glass's atoms and volume at 0 K. Springs kept the hot anions from pairing. So fast a quench leaves more disorder than a real glass has, and the composition may really crystallise or unmix. VASP then calculated the cells in r²SCAN+rVV10 at one k-point, without spin. A cell counts as relaxed if no force is over 0.15 eV/Å. A learned potential proposes how the ions follow a strain or a field, and directions in which it slides are pinned. That can leave one cell's modulus a fifth too high. The moduli are Voigt's averages, an upper bound. Neighbours are counted within 1.32 times the cation's usual distance to its three nearest anions, and their means are over the cations. The mean bond length averages each kind of bond's median. The formation energy is from the elements' crystals and molecules, whose runs had their own cutoff and k-meshes, with no correction. The electrons' responses are plain r²SCAN's. The spectrum is of independent electrons on a finer mesh, with the empty bands raised by HSE06's shift. Tauc's line is fitted where α is 30,000 to 200,000 per cm, and no gap is given where it ends well below the cells' lowest transitions. The index is at 633 nm, from ε∞ in a finite field, with that spectrum's dispersion.", "check_against_measurements": {"summary": "Against measurements on dense films and bulk glasses of oxides and oxynitrides, this method's mean error, and its root-mean-square error in a change, were: density 1% low and 5% (45 cases); Young's modulus 18% low and 21% (29 cases); index 1% high and 3% (34 cases); dielectric constant κ 3% low and 37% (76 cases); Tauc gap 13% low and 23% (31 cases, and 1 with no value). Over amorphous materials of all sorts, they were 1% high and 2% for 50 bond lengths, and 1% high and 13% for 53 coordination numbers. No formation energy or thermal conductivity was compared.", "properties": {"density": {"bar": "met", "least_change_taken_as_resolved": "12%"}, "Young's modulus": {"bar": "missed, with an error in a change of 21% (23% among films), against a bar of 11% and 64% for predicting no change", "least_change_taken_as_resolved": "26%"}, "refractive index": {"bar": "missed, with an error in a change of 4.1% among films, against a bar of 3.5% and 19% for predicting no change", "least_change_taken_as_resolved": "7%"}, "dielectric constant κ": {"bar": "missed, with an error in a change of 37% (45% among films), against a bar of 15% and 90% for predicting no change", "least_change_taken_as_resolved": "57%"}, "Tauc gap": {"bar": "missed, with an error in a change of 23%, against a bar of 9% and 39% for predicting no change", "least_change_taken_as_resolved": "26%"}, "mean bond length": {"bar": "missed, with an error in a change of 2.7% among films, against a bar of 2% and 22% for predicting no change", "least_change_taken_as_resolved": "4%"}, "mean coordination number": {"bar": "missed, with an error in a change of 13% (15% among films), against a bar of 10% and 69% for predicting no change", "least_change_taken_as_resolved": "17%"}}}, "density_g_per_cm3": {"mean": 8.077, "standard_error": 0.079, "cells": 6}, "youngs_modulus_gpa": {"mean": 116.54, "standard_error": 2.701, "cells": 6}, "refractive_index": {"mean": 1.993, "standard_error": 0.007, "cells": 4}, "static_dielectric_constant": {"mean": 16.078, "standard_error": 0.634, "cells": 4}, "tauc_gap_ev": {"mean": 5.479, "standard_error": 0.07, "cells": 4}, "mean_coordination": {"mean": 6.388, "standard_error": 0.061, "cells": 6}, "mean_bond_length_angstrom": {"mean": 2.234, "standard_error": 0.005, "cells": 6}, "formation_energy_ev_per_atom": {"mean": -3.652, "standard_error": 0.007, "cells": 6}, "reuss_lower_bound_on_youngs_modulus_gpa": 104.304, "neighbours": {"Hf": {"O": {"number": 6.117, "median_distance_angstrom": 2.092}}, "O": {"Hf": {"number": 2.601, "median_distance_angstrom": 2.092}, "Sr": {"number": 1.071, "median_distance_angstrom": 2.58}}, "Sr": {"O": {"number": 7.158, "median_distance_angstrom": 2.58}}}, "spectrum": {"note": "Near and below the gap it includes the defect states that so fast a quench leaves.", "photon_energy_ev": [4.5, 5.0, 5.5, 6.0, 6.5, 7.0, 7.5, 8.0, 8.5], "epsilon_2": [0.0, 0.002, 0.062, 0.326, 1.161, 2.559, 3.932, 4.759, 5.087]}, "notes_on_the_results": {"remarks": ["HSE06's highest filled and lowest empty levels at Γ, which may be a defect's, lie 4.90, 5.16, 5.15, 5.11 eV apart in the cells. It puts the six levels on each side of the gap 1.08 eV further apart, on average, than r²SCAN does.", "Tauc's line is fitted to the cells' mean r²SCAN spectrum of independent electrons, raised by that much, where α is 30,000 to 200,000 cm⁻¹. α first reaches 10,000 cm⁻¹ at 5.60 eV and 100,000 cm⁻¹ at 6.35 eV.", "The cells' own indices are 1.988, 1.998, 1.977, 2.009, and those cells' mean density is 8.100 g/cm³."]}, "run_times": ["melt and quench on the learned potential PET-MAD-S 1.6 (with VASP's single points, to correct its pressure), 6 runs (99 to 101 atoms): 4,610 to 14,285 s each on 4 vCPUs (AMD EPYC, Intel Xeon).", "r²SCAN+rVV10 relaxation in VASP, 6 runs (99 to 101 atoms): 365 to 992 s each on 16 vCPUs (AMD EPYC, Intel Xeon).", "r²SCAN response to a field in VASP, 4 runs (99 to 101 atoms): 982 to 2,547 s each on 16 vCPUs (AMD EPYC, Intel Xeon).", "r²SCAN+rVV10 force constants in VASP, 4 runs (99 to 101 atoms): 506 to 1,277 s each on 16 vCPUs (AMD EPYC, Intel Xeon).", "r²SCAN+rVV10 elastic constants in VASP, 6 runs (99 to 101 atoms): 812 to 1,486 s each on 16 vCPUs (AMD EPYC, Intel Xeon).", "HSE06 levels in VASP, 4 runs (99 to 101 atoms): 282 to 430 s each on 16 vCPUs (AMD EPYC, Intel Xeon).", "r²SCAN optical spectrum in VASP, 4 runs (99 to 101 atoms): 776 to 1,278 s each on 16 vCPUs (AMD EPYC, Intel Xeon)."]}